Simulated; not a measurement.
{"title": "Selective deposition: Mo(CO)₆ [hexacarbonylmolybdenum] on a layer of the inhibitor benzaldehyde on bare W(110)", "layer": {"each_molecule_binds_by": "benzaldehyde → C₇H₅O* + ½ H₂", "molecules_in_the_full_cell": 3, "molecules_per_nm2": 2.0, "note": "The layer is taken as given here, whether or not it would form and last at a process's temperature."}, "notation": "A star marks what is bound to the surface, and an inhibitor's group is written as its formula in square brackets.", "series": [{"series": "Selective deposition: Mo(CO)₆ [hexacarbonylmolybdenum] on a layer of benzaldehyde on each surface", "what_changes": "the surface"}, {"series": "Selective deposition: each precursor on a layer of benzaldehyde on bare W(110)", "what_changes": "the precursor"}, {"series": "Selective deposition: Mo(CO)₆ [hexacarbonylmolybdenum] on a layer of each inhibitor on bare W(110)", "what_changes": "the inhibitor"}], "method": {"slab": "The slab was cut from the bulk crystal, with 4 atomic layers. The lowest 2 are held at the bulk's places. Its pattern was then repeated in a wider cell. Learned potentials proposed the layer's packing. For this record DFT relaxed all but the 42 held atoms of the slab's 123 (W₈₄C₂₁H₁₅O₃), in a periodic cell of 12.94 by 12.94 Å at 118° (1.48 nm²) that is 27.5 Å high. Those atoms and that height are the full layer's.", "dft": "Plane-wave PAW DFT, with a cutoff of 540 eV (around which the plane waves fade out), a 2×2 mesh of k-points shifted from Γ by 0.5 and 0.5 of a step, Gaussian smearing of 0.2 eV and a dipole correction. Each gas is one molecule in a box, at the same cutoff. Structures were converged on r²SCAN+rVV10's own forces, to 0.05 eV/Å, or at worst 0.1, unless a doubt says otherwise, by our optimiser, in which a learned potential only chooses the next point. Each energy is then a single point with a search for lower electronic states, magnetic ones included. The values in optB88-vdW and rev-vdW-DF2 are such single points on r²SCAN+rVV10's structures, and not those methods' own minima or saddles.", "search": "The structures were proposed by the potential PET-MAD (PET-MAD-S 1.6, learned from r²SCAN without spin), with D3(BJ) added. For binding, the whole precursor was dropped on the layer from up to 32 starts, and the lowest were briefly annealed with the layer. A reaction's own start counts as bound too, unless the potential's way in to it has a hump that would hinder it. A lower start behind such a hump is noted, or listed as a reaction if it binds by over 1.8 eV. Each search's energies count from the lowest, in DFT, of a few forms of the layer alone, among them any lower one that it had itself made. These reactions were searched, unless a note says otherwise: the sort that is fastest on the clean face and up to two others, at the roomiest places that the layer leaves, and the likeliest of a few sorts of attack on the inhibitor. For each, the precursor was lowered into the layer from up to 32 starts, held with its bonds half made, and annealed. The lowest structures were climbed to saddles, or scanned along those bonds. Where the top was low, the precursor was also drawn back out by stages, to look for a higher point on its way in. DFT then converged the best path's top and its products, but didn't follow the path between them. A saddle has a negative curvature in DFT along the reacting bonds, and may have soft unstable motions besides. Where none was reached, the top is a structure that springs held, without the springs' energy, which can lie above or below the true saddle. Where the way in has a top too, the values are for the one whose free energy at 500 K is estimated to be higher, and each rate takes whichever is higher by its own method and temperature. A second learned potential also annealed some of the best structures, and its structure is used where DFT found that clearly lower. A lower pose or path, or another reaction altogether, may exist.", "states": "All of these are r²SCAN+rVV10's, unless a key names another method. An atom's number is its place in the cell, and a bonded neighbour is any atom within about 1.3 times the sum of the covalent radii, which at a saddle can be a mere contact. Energies count from the surface before the step, with any arriving gas far away. The dipole is the whole cell's, and is positive where its positive end is on top. The room above a site is the mean distance to the inhibitors' nearest heavy atom from points 1.5, 3 and 4.5 Å above it, each counted up to 6 Å. Positions are those of the precursor and the atoms that hold it, with the vacuum along +z.", "rates": "Rates are by transition-state theory, from each named method's energies on r²SCAN+rVV10's structures, with a value for each temperature. The spread is the range of the methods' logarithms. rev-vdW-DF2 and optB88-vdW are close kin, so their agreement shows little. Gases are ideal, with their translation, rigid rotation, symmetry number and spin. Estimated vibrations come from a rule of ours, which turns a gas's rigid motions into soft vibrations and is fitted to calculated ones, so their prefactors are only typical ones. On 919 calculated states, most of them outside that fit, it misses the free energy's thermal part by 12% on average (about 13-fold in a rate at 280 °C), and by far more with bulky ligands, so it's shifted to match a like calculated state where there is one. For a bulky precursor that is bonded or reacting on an insulator's layer, that shift instead comes from fits of ours to how tightly its structure is held, made on about 4,000 calculated states. With each face left out in turn, they miss those states' thermal part by 5% on average (about threefold in a rate at 250 °C). They're less sure in the most crowded states, and at a top that is no saddle. On a conductor's layer the same fits are used, and are less sure, since they were made on insulators. They're corrected there by half of their mean miss on the clean face, for that precursor or else for others. Every site is taken to cover 0.2 nm², to match the calculated one, to ignore its neighbours and to trap each molecule that strikes it while it's empty. Desorption follows from that by detailed balance. “At once” marks a constant over kT/h, about 10¹³ s⁻¹, where this theory fails and no spread is given. A reaction's rate is how fast an unreacted site is converted for good, if that were its only reaction. A product can fall back until its by-product leaves, or until a further step uses it up, which is assumed to take a second. Only the time that a site spends unreacted is counted, so a rate can exceed that step's. A reaction with no barrier, whose product lies below the bound molecule, is taken straight from the gas, with no wait as that molecule, so its rate is an upper limit. The rate includes the wait for a molecule, so it can't exceed the collisions, and methods that all reach that limit may still differ on the barrier. Tunnelling, other conformers and a weakly bound molecule's free gliding are left out, so the spread isn't the whole error. These are single steps on an ideal face, and not rates of growth."}, "known_errors": ["This method's transition states missed our check against measurements: r²SCAN+rVV10 put 18 of 19, mostly of small molecules on silicon and metals, lower against the gas than experiments do, and was off by 0.38 eV on average (76% of their mean size, or 3.7 decades in a rate at 250 °C), and rev-vdW-DF2 by 0.30 eV (59%). A second check judged r²SCAN+rVV10's mean errors by pass marks that we fixed beforehand. Its measurements are mostly of small molecules, and its desorptions mostly of weakly bound ones, near 200 K. The 55 free-energy barriers to desorption from metals were 22% off, mostly too high, which passes, but is no better than guessing one value for all (rev-vdW-DF2 was 30% off, mostly too low, and misses). Without Au and Ag r²SCAN+rVV10's error is 32%, which would miss. The 31 on bare oxides and graphite were 18% off, which passes (rev-vdW-DF2 was 29% off, and misses). The 20 prefactors of desorption were 1.5 decades off, mostly too high, which only just passes, but is no better than guessing one value for all. The 16 free-energy barriers to a first reaction on metals were 26% off, mostly too low, which misses (rev-vdW-DF2 was 26% off, mostly too low, and misses). The 14 free-energy barriers to a layer's decomposition on metals were 51% off, mostly too high, which misses, and is no better than guessing one value for all (rev-vdW-DF2 was 50% off, and misses). The worst was four times too high, in a perfect layer that left its fragments no free site, and 3 more layers gave no value. The 10 chances that a precursor reacts at a collision were 4.2 decades off, too high in 8, which misses, and is no better than guessing one value for all (rev-vdW-DF2 was 4.0 decades off, too high in 8, and misses). About half of those references are our estimates from the dose that saturates a face, whereas the calculation is for its best site. The 12 chances that H₂ or CH₄ reacts at a collision with a metal were 1.6 decades off, too high in 12, which passes (rev-vdW-DF2 was 1.0 decades off, too high in 10, and passes). The 43 full layers' densities were 27% off, which misses. On metals the outcome was right for 42 of 43 molecules that react on heating, and 18 of 27 that leave whole, which misses. Another 5 of its slowest cases hadn't ended. No rate was checked for a precursor of Mo, Ru or Hf, on a native oxide, or for any precursor on a layer.", "The layer is one packing in a small periodic cell, on an ideal slab, and a missing molecule repeats in every cell. A real layer has a range of gaps, and boundaries and dirt, and can spread aside to make room. A co-reactant can also change it, as by hydrolysing a silane's remaining ligands. So these numbers don't say whether a real film grows. No barrier in a layer has been checked against a measurement.", "Forty cases on layers were searched again, from another seed and with twice the effort. In r²SCAN+rVV10, 76 bound states moved by 0.06 eV on average (5% of the binding), and three were lower by 0.2 to 0.9 eV. 126 reactions' tops moved by 0.15 eV (13% of their mean distance from the gas's level): 12 were lower by 0.2 to 1.3 eV, and 14 higher by 0.2 to 1.0. So the fastest rate at 250 °C moved over a hundredfold on 17 of 75 faces. Both searches share their potentials and their rules for sites, and can miss the same path.", "Outside the rates, energies are electronic ones, extrapolated to no smearing, with no zero-point, thermal or entropy terms and no spin–orbit coupling. They hold for this slab and coverage, and the slab's size wasn't varied for this case.", "These are calculated steps on ideal slabs, and no forecast of whether or where a film grows, even where the methods agree. A rule that we built on such steps called 22 of 50 published cases of selective deposition rightly (44%), where always saying “no selectivity” gets 25."], "on_the_full_layer": {"the_layer_alone": {"room_above_the_roomiest_site_Å": 3.1, "work_function_eV": 3.84, "dipole_e_Å": 0.99}, "binding": {"value": {"quantity": "adsorption energy of the whole precursor, which is negative where it binds", "eV": {"r²SCAN+rVV10": -0.68, "optB88-vdW": -0.5, "rev-vdW-DF2": -0.37}, "agreement": "The slab's 3 methods with dispersion agree on the sign, and span 0.31 eV, or 46% of r²SCAN+rVV10's value."}, "held_by": "bonding of its O to the face's W", "shortest_distances_Å": {"its O to the face's W": 2.19}, "height_of_its_Mo_above_the_undisturbed_layer's_highest_heavy_atom_Å": 2.9, "bader_charge_of_the_bound_molecule_e": -0.24}, "reactions": [{"sort": "scission of its Mo–CO bond", "equation": "Mo(CO)₆ → Mo(CO)₅* + CO*"}, {"sort": "an attack at a lone pair of the inhibitor's O", "equation": "[C₇H₅O]* + Mo(CO)₆ → [C₇H₅O]Mo(CO)₅* + CO", "outcome": "DFT converged a saddle, which in the learned potential leads from the whole precursor to the products. On the way in between the inhibitors, the potential found no hump that lay above both its own top of the reaction and a level 1.1 eV under the gas.", "values": [{"quantity": "energy of the saddle, from the layer and the gas apart", "eV": {"r²SCAN+rVV10": 0.77, "optB88-vdW": 0.81, "rev-vdW-DF2": 0.97}, "agreement": "The slab's 3 methods with dispersion agree on the sign, and span 0.20 eV, or 26% of r²SCAN+rVV10's value."}, {"quantity": "barrier, from the bound precursor to the saddle", "eV": {"r²SCAN+rVV10": 1.45, "optB88-vdW": 1.3, "rev-vdW-DF2": 1.35}, "agreement": "The slab's 3 methods with dispersion span 0.15 eV, or 10% of r²SCAN+rVV10's value."}, {"quantity": "reaction energy with all the products on the surface, from the layer and the gas apart", "eV": {"r²SCAN+rVV10": 0.09, "optB88-vdW": 0.13, "rev-vdW-DF2": 0.31}, "agreement": "The slab's 3 methods with dispersion agree on the sign, and span 0.22 eV, about a value near zero."}, {"quantity": "reaction energy with its last product in the gas, from the layer and the gas apart", "eV": {"r²SCAN+rVV10": 0.28, "optB88-vdW": 0.35, "rev-vdW-DF2": 0.47}, "agreement": "The slab's 3 methods with dispersion agree on the sign, and span 0.19 eV, or 68% of r²SCAN+rVV10's value."}], "states": [{"state": "the reaction's top", "energy_eV": 0.77, "lengths_Å": {"Mo124–O111": 2.94, "Mo124–C125": 3.15}, "height_of_its_Mo_above_the_undisturbed_layer's_highest_heavy_atom_Å": 2.6, "bonded_neighbours_Å": {"O111": "C112 1.36, W71 2.14", "Mo124": "C129 1.93, C133 2.03, C127 2.05, C135 2.05, C131 2.05", "C125": "O126 1.13"}, "bader_charges_e": {"O111": -1.16, "Mo124": 1.43, "C125": 1.16}, "work_function_eV": 4.71, "dipole_e_Å": 0.26}, {"state": "the products on the surface", "energy_eV": 0.09, "lengths_Å": {"Mo124–O111": 2.35, "Mo124–C125": 5.76}, "height_of_its_Mo_above_the_undisturbed_layer's_highest_heavy_atom_Å": 2.1, "bonded_neighbours_Å": {"O111": "C112 1.37, W71 2.18, Mo124 2.35", "Mo124": "C129 1.95, C127 2.03, C135 2.04, C131 2.05, C133 2.05, O111 2.35", "C125": "O126 1.13"}, "bader_charges_e": {"O111": -1.19, "Mo124": 1.48, "C125": 1.2}, "work_function_eV": 4.9, "dipole_e_Å": 0.11}, {"state": "the surface without what leaves", "energy_eV": 0.28, "lengths_Å": {"Mo124–O111": 2.34}, "height_of_its_Mo_above_the_undisturbed_layer's_highest_heavy_atom_Å": 2.0, "bonded_neighbours_Å": {"O111": "C112 1.38, W71 2.17, Mo124 2.34", "Mo124": "C129 1.95, C135 2.03, C127 2.04, C133 2.05, C131 2.06, O111 2.34"}, "bader_charges_e": {"O111": -1.19, "Mo124": 1.48}, "work_function_eV": 4.91, "dipole_e_Å": 0.1}]}], "rates": {"celsius": [150, 250, 350], "gas_pressure_Pa": 10, "log10_collisions_with_a_site_per_second": [4.2, 4.2, 4.1], "the_whole_molecule": {"vibrations": "estimated", "entropy_of_adsorption_J_per_mol_K_at_250_C_and_1_bar": -187, "desorption": {"log10_prefactor_per_second_at_250_C": 17.7, "arrhenius_activation_energy_eV_at_250_C": {"r²SCAN+rVV10": 0.64}, "log10_rate_constant_per_second": {"r²SCAN+rVV10": [10.0, 11.5, 12.5], "rev-vdW-DF2": ["at once", "at once", "at once"], "optB88-vdW": [12.2, "at once", "at once"]}}, "log10_share_of_sites_taken_if_it_did_not_react": {"r²SCAN+rVV10": [-5.8, -7.3, -8.4], "rev-vdW-DF2": [-9.4, -10.3, -10.8], "optB88-vdW": [-8.0, -9.1, -9.8], "spread": [3.6, 3.0, 2.4]}}, "reactions": [{"equation": "Mo(CO)₆ → Mo(CO)₅* + CO*"}, {"equation": "[C₇H₅O]* + Mo(CO)₆ → [C₇H₅O]Mo(CO)₅* + CO, where the inhibitor's group is in square brackets", "vibrations": "estimated", "over_its_transition_state_from_the_bound_molecule": {"log10_prefactor_per_second_at_250_C": 13.0, "log10_rate_constant_per_second": {"r²SCAN+rVV10": [-4.0, -0.8, 1.4], "rev-vdW-DF2": [-2.9, 0.2, 2.2], "optB88-vdW": [-2.3, 0.6, 2.6], "spread": [1.7, 1.4, 1.2]}}, "log10_rate_per_site_per_second_if_it_were_the_only_reaction": {"r²SCAN+rVV10": [-9.8, -8.1, -6.9], "rev-vdW-DF2": [-12.3, -10.1, -8.6], "optB88-vdW": [-10.3, -8.5, -7.2], "spread": [2.5, 2.0, 1.7]}}]}}, "on_the_layer_with_one_molecule_missing": {"the_layer_alone": {"room_above_the_roomiest_site_Å": 4.3, "work_function_eV": 4.11, "dipole_e_Å": 0.76}, "binding": {"doubts": ["Some of these results are doubtful; see the notes after them."], "value": {"quantity": "adsorption energy of the whole precursor, which is negative where it binds", "eV": {"r²SCAN+rVV10": -5.4, "optB88-vdW": -4.43, "rev-vdW-DF2": -4.74}, "agreement": "The slab's 3 methods with dispersion agree on the sign, and span 0.97 eV, or 18% of r²SCAN+rVV10's value."}, "held_by": "bonding of its C to the face's W, bonding of its O to the face's W and bonding of its Mo to the face's W", "shortest_distances_Å": {"its C to the face's W": 2.07}, "height_of_its_Mo_above_the_undisturbed_layer's_highest_heavy_atom_Å": 0.1, "bader_charge_of_the_bound_molecule_e": -3.25, "notes_on_the_results": {"doubts": ["It counts as whole here, but has taken so much charge from the surface that it has all but reacted."]}}, "reactions": [{"sort": "scission of its Mo–CO bond", "equation": "Mo(CO)₆ → Mo(CO)₅* + CO*"}, {"sort": "the reaction of a pose as DFT relaxed it", "equation": "Mo(CO)₆ → its products* (Mo–C parted)", "outcome": "A pose that the learned potential had reached from the gas, with springs keeping the precursor whole, reacted as DFT relaxed it. No barrier before that pose was searched for.", "values": [{"quantity": "reaction energy with all the products on the surface, from the layer and the gas apart", "eV": {"r²SCAN+rVV10": -5.98, "optB88-vdW": -4.97, "rev-vdW-DF2": -5.26}, "agreement": "The slab's 3 methods with dispersion agree on the sign, and span 1.01 eV, or 17% of r²SCAN+rVV10's value."}], "states": [{"state": "the products on the surface", "energy_eV": -5.98, "height_of_its_Mo_above_the_undisturbed_layer's_highest_heavy_atom_Å": -0.1, "bonded_neighbours_Å": {"Mo111": "C114 1.98, C118 2.03, C122 2.04, C116 2.20, C112 2.26, W65 2.83, W69 2.88, W64 2.98, W70 3.37"}, "bader_charges_e": {"Mo111": 1.19}, "work_function_eV": 4.66, "dipole_e_Å": 0.31}], "positions_Å": {"the products on the surface": "W64 2.37 3.79 12.72; W65 2.10 6.62 12.65; W68 5.02 2.22 12.71; W69 4.86 4.96 12.64; W70 4.66 7.65 12.78; W74 7.36 6.03 12.68; W82 -0.38 5.43 12.69; Mo111 3.27 5.51 14.98; C112 3.95 3.52 14.16; O113 4.71 2.61 14.74; C114 2.22 4.42 16.25; O115 1.57 3.75 16.92; C116 1.19 5.67 14.30; O117 0.05 5.45 14.80; C118 4.78 5.17 16.28; O119 5.55 4.90 17.09; C120 5.90 6.88 14.14; O121 6.88 6.43 14.81; C122 3.00 7.31 15.89; O123 2.86 8.31 16.43"}}], "not_searched": ["No further reaction was searched, since in the learned potential the precursor reacts freely with the face itself."], "note_on_the_rates": "The bound precursor hardly leaves at these temperatures, so its metal is taken up however slowly it then reacts.", "rates": {"celsius": [150, 250, 350], "gas_pressure_Pa": 10, "log10_collisions_with_a_site_per_second": [4.2, 4.2, 4.1], "the_whole_molecule": {"vibrations": "estimated", "entropy_of_adsorption_J_per_mol_K_at_250_C_and_1_bar": -231, "desorption": {"log10_prefactor_per_second_at_250_C": 20.0, "arrhenius_activation_energy_eV_at_250_C": {"r²SCAN+rVV10": 5.35, "rev-vdW-DF2": 4.69, "optB88-vdW": 4.38}, "log10_rate_constant_per_second": {"r²SCAN+rVV10": [-43.7, -31.5, -23.3], "rev-vdW-DF2": [-35.9, -25.2, -17.9], "optB88-vdW": [-32.2, -22.2, -15.4], "spread": [11.5, 9.3, 7.9]}}, "log10_share_of_sites_taken_if_it_did_not_react": {"r²SCAN+rVV10": [0.0, 0.0, 0.0], "rev-vdW-DF2": [0.0, 0.0, 0.0], "optB88-vdW": [0.0, 0.0, 0.0], "spread": [0.0, 0.0, 0.0]}}, "reactions": [{"equation": "Mo(CO)₆ → Mo(CO)₅* + CO*"}, {"equation": "Mo(CO)₆ → its products* (Mo–C parted)", "note": "No barrier was found on the path to its product, so its rate is an upper limit.", "vibrations": "estimated", "log10_chance_that_a_colliding_molecule_reacts_before_it_leaves": {"r²SCAN+rVV10": [0.0, 0.0, 0.0], "rev-vdW-DF2": [0.0, 0.0, 0.0], "optB88-vdW": [0.0, 0.0, 0.0], "spread": [0.0, 0.0, 0.0]}, "log10_rate_per_site_per_second_if_it_were_the_only_reaction": {"r²SCAN+rVV10": [4.2, 4.2, 4.1], "rev-vdW-DF2": [4.2, 4.2, 4.1], "optB88-vdW": [4.2, 4.2, 4.1], "spread": [0.0, 0.0, 0.0]}}]}}, "run_times": ["annealing of the layer with the learned potential PET-MAD and D3(BJ), 2 runs (110 to 123 atoms): 263 to 274 s each on 16 vCPUs (Intel Xeon).", "search for the precursor's poses on the layer with the learned potential PET-MAD and D3(BJ), 2 runs (123 to 136 atoms): 423 to 541 s each on 16 vCPUs (AMD EPYC, Intel Xeon).", "search for the precursor's reaction in the layer with the learned potential PET-MAD and D3(BJ), 3 runs (123 to 136 atoms): 1,503 to 2,152 s each on 16 vCPUs (AMD EPYC).", "r²SCAN+rVV10 relaxation of a molecule in the DFT code, with the learned potential PET-MAD choosing the steps, 2 runs (2 to 13 atoms): 14 to 85 s each on 8 vCPUs (AMD EPYC).", "r²SCAN+rVV10 single point of a molecule in the DFT code, with a search for lower electronic states, 2 runs (2 to 13 atoms): 18 to 46 s each on 8 vCPUs (AMD EPYC).", "r²SCAN+rVV10 relaxation, with the learned potential PET-MAD choosing the steps, 14 runs (110 to 136 atoms): 58 to 1,671 s each on 16 vCPUs (AMD EPYC, Intel Xeon).", "anneals by molecular dynamics, and relaxations with a learned potential, and not DFT, 6 runs (123 to 136 atoms): 59 to 192 s each on one shared H100.", "r²SCAN+rVV10 single point, with a search for lower electronic states, 12 runs (110 to 136 atoms): 756 to 4,394 s each on 16 vCPUs (AMD EPYC, Intel Xeon).", "r²SCAN+rVV10 search for a saddle in the DFT code, with the learned potential PET-MAD choosing the steps, 6 runs (123 to 136 atoms): 491 to 4,163 s each on 16 vCPUs (AMD EPYC, Intel Xeon).", "rev-vdW-DF2 single point, with a search for lower electronic states, 12 runs (110 to 136 atoms): 329 to 1,917 s each on 16 vCPUs (AMD EPYC, Intel Xeon).", "optB88-vdW single point, with a search for lower electronic states, 12 runs (110 to 136 atoms): 478 to 3,904 s each on 16 vCPUs (AMD EPYC, Intel Xeon).", "rev-vdW-DF2 single point of a molecule in the DFT code, with a search for lower electronic states, 2 runs (2 to 13 atoms): 12 to 25 s each on 8 vCPUs (AMD EPYC).", "optB88-vdW single point of a molecule in the DFT code, with a search for lower electronic states, 2 runs (2 to 13 atoms): 10 to 25 s each on 8 vCPUs (AMD EPYC)."]}